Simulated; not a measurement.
{"formula": "CaAl4O7", "space_group": "C2/c", "property": "band gap under pressure", "method": {"name": "r²SCAN, from cells of slightly less and more volume with the shape and atoms relaxed, at 0 K", "program": "dft", "known_error": "In our tests of r²SCAN on nine mostly stiff crystals without moments, the gap's dE/d ln V was on average 1.0 eV from the measured one and its dE/dP 7 meV per GPa, though a soft crystal's error per GPa can be many times that."}, "notes": ["The remaining notes are on the crystal's structure and ground state.", "The gap in r²SCAN is typically 20 to 30% too narrow, by our tests."], "values": {"gap_slope_with_pressure_meV_per_GPa": 50.6, "gap_slope_with_log_volume_eV": -6.23, "least_direct_gap_slope_with_log_volume_eV": -6.23, "hydrostatic_bulk_modulus_GPa": 123}, "structure": {"cell": {"a": 12.856, "b": 8.875, "c": 5.449, "beta": 106.51}, "sites": [["Ca", "4e", 0, 0.1937, 0.25], ["Al", "8f", 0.1204, 0.4405, 0.7443], ["Al", "8f", 0.1632, 0.0861, 0.8038], ["O", "4e", 0, 0.468, 0.25], ["O", "8f", 0.1153, 0.0533, 0.0689], ["O", "8f", 0.1185, 0.2549, 0.6488], ["O", "8f", 0.1929, 0.4435, 0.0809]], "relaxed_in": "r²SCAN", "starting_structure": "a measured one from the Crystallography Open Database"}, "measured": ["The measured bulk modulus is 123 GPa, by high-pressure x-ray diffraction, on a single crystal (Cámara et al., Il tempo del pianeta Terra e il tempo dell’uomo: le geoscienze tra passato e futuro, 2019).", "Crystals usually soften as they warm, so a modulus that is measured at room temperature tends to lie below the true one at 0 K."], "ground_state": {"method": "r²SCAN", "program": "dft", "energy_above_hull_meV_per_atom": 2, "band_gap_eV": 4.77, "magnetic_order": "none"}, "notes_on_the_results": {"notes": ["With 2% less and more volume (steps of 0.02 in ln V), and the shape and atoms relaxed, the pressure changes by +2.56 and −2.36 GPa, which is a bulk modulus of 123 GPa. Each 1% of volume changes a by 0.38%, b by 0.33% and c by 0.31%, and the angles too.", "The r²SCAN gap changes by +121 meV when squeezed and by −128 meV when stretched, so dE/d ln V is −6.23 eV and dE/dP is 50.6 meV per GPa.", "The gap stays direct, so the least direct gap has nearly the same slope."]}, "run_times": {"this_property": ["r²SCAN relaxation in a fixed cell, 9 runs (24 atoms, 135 k-points): from 15 s (3 steps) to 1.9 min (9 steps) on 16 vCPUs, summing to 6.7 min.", "r²SCAN single point with band energies, 3 runs (24 atoms, bands at 47 k-points): from 4 s to 5 s (both of those: 36 k-points) on 16 vCPUs (AMD EPYC), summing to 13 s.", "Together these used 1.8 vCPU-hours."]}}